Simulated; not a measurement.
{"formula": "CsCuBrF2", "space_group": "Cmcm", "property": "magnetic ground state among collinear orders", "method": {"name": "r²SCAN+U (U = 3 eV on Cu)", "program": "dft", "known_error": "It can choose the wrong order, or give one to a crystal that really has none, and on three antiferromagnets of divalent Cu in our tests, r²SCAN with a U made the strongest coupling 1.3 to 1.9 times the measured one. Its competing phases and elements may have used any of our builds. Put on one zero, their energies agreed within 0.13 meV per atom in nine of ten, but about one magnetic run in fifty ended in another state."}, "notes": ["The moments are spins alone, and a site's is that within a sphere whose radius is about 0.4 of its atom's shortest bond.", "In our tests on five chlorides and bromides, the gap in r²SCAN with a U was up to 1.5 eV too narrow. We have tested no fluoride, whose gap may be several eV too narrow."], "caution": "Some of these results are doubtful; see the notes after them.", "structure": {"cell": {"a": 4.002, "b": 13.923, "c": 7.818}, "sites": [["Cs", "4c", 0, 0.2681, 0.25], ["Cu", "4a", 0, 0, 0], ["Br", "4c", 0, 0.5298, 0.25], ["F", "8f", 0, 0.1284, 0.5389]], "relaxed_in": "r²SCAN+U (U = 3 eV on Cu)", "starting_structure": "a calculated one from the Alexandria database"}, "values": {"magnetic_order": "antiferromagnetic", "kind_of_order_is_decided_in_this_method": true, "net_moment_μB_per_formula_unit": 0.0, "site_moments_μB": {"Cu": [0.68, -0.68], "F": [0.05, -0.05]}, "list_of_orders": [{"order": "spins opposed in all of the Cu–Cu pairs at 3.91 Å, none at 4.00 Å, all at 5.59 Å and all at 7.24 Å", "energy_meV_per_magnetic_atom": -20}, {"order": "the ground state's order (spins opposed in all of the Cu–Cu pairs at 3.91 Å, none at 4.00 Å, all at 5.59 Å and none at 7.24 Å)", "energy_meV_per_magnetic_atom": -20}, {"order": "spins opposed in none of the Cu–Cu pairs at 3.91 Å, all at 4.00 Å, all at 5.59 Å and half at 7.24 Å", "energy_meV_per_magnetic_atom": -19.4}, {"order": "spins opposed in half of the Cu–Cu pairs at 3.91 Å, none at 4.00 Å, half at 5.59 Å and none at 7.24 Å", "energy_meV_per_magnetic_atom": -11.7}, {"order": "parallel spins", "energy_meV_per_magnetic_atom": 0}]}, "ground_state": {"method": "r²SCAN+U", "program": "dft", "energy_above_hull_meV_per_atom": 58}, "notes_on_the_results": {"notes": ["By their coarse meshes of k-points, the list's energies can be several meV off.", "Spins are opposed in all of the Cu–Cu pairs at 3.91 Å and in none at 4.00 Å. The spins form alternating (001) layers, 3.9 Å apart. The pairs that Br bridges at over 140° are Cu–Br–Cu at 5.59 Å (163°), all opposed.", "This is the lowest state found from ten collinear starts. The list's distances and energies, per Cu, are from rougher runs with fewer k-points, on the structure relaxed from parallel spins. With the full k-points, and relaxed only where that promised a gain, this state lies 19.8 meV per Cu below parallel spins. Relaxing this order promised next to no gain, so its structure is the one to which the parallel start relaxed. The list leaves out further states, from −11.7 up.", "The electrons with a U may settle in several states, and this is the lowest that a search found in this cell."]}}